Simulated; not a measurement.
{"formula": "Ba2Sr3CaMg2Si4O16", "space_group": "Pm", "property": "spin–orbit splittings at the band edges", "method": {"name": "r²SCAN with spin–orbit coupling", "program": "dft", "known_error": "In our tests on 11 semiconductors with no atom heavier than tellurium, r²SCAN's split-off energies were typically 5% under the measured ones (in Carrier and Wei, arXiv:cond-mat/0403409), while its gaps are usually too narrow, and its spin splittings have had only one test against measurement (Sakano et al., arXiv:1205.3005)."}, "notes": ["The bands, and so the gap, were made self-consistent with spin–orbit coupling, with no atom moved.", "But for a few atoms, the crystal's cell is nearly 2 copies of a smaller one. The smaller cell's bands and phonon branches are folded into this one's zone, so a gap may be direct, or a state or mode lie at Γ, only by that folding.", "Coordinates of k are in the reciprocal axes of the conventional cell.", "The remaining notes are on the crystal's structure and ground state.", "The gap in r²SCAN is typically 20 to 30% too narrow, by our tests."], "structure": {"cell": {"a": 6.969, "b": 5.479, "c": 9.485, "beta": 90}, "sites": [["Ba", "1a", 0, 0, 0], ["Ba", "1b", 0.0003, 0.5, 0.5001], ["Sr", "1a", 0.3411, 0, 0.668], ["Sr", "1a", 0.6612, 0, 0.3333], ["Sr", "1b", 0.341, 0.5, 0.1655], ["Ca", "1b", 0.6681, 0.5, 0.8341], ["Mg", "1a", 0.5004, 0, 0.9987], ["Mg", "1b", 0.5005, 0.5, 0.5017], ["Si", "1a", 0.23, 0, 0.3336], ["Si", "1a", 0.7723, 0, 0.669], ["Si", "1b", 0.2262, 0.5, 0.8332], ["Si", "1b", 0.7723, 0.5, 0.1644], ["O", "1a", 0.0004, 0, 0.3333], ["O", "1a", 0.0016, 0, 0.6675], ["O", "1a", 0.3249, 0, 0.1752], ["O", "1a", 0.6782, 0, 0.8271], ["O", "1b", 0.0016, 0.5, 0.1659], ["O", "1b", 0.3205, 0.5, 0.6749], ["O", "1b", 0.6776, 0.5, 0.3234], ["O", "1b", 0.9941, 0.5, 0.8336], ["O", "2c", 0.3216, 0.2628, 0.9121], ["O", "2c", 0.3242, 0.2375, 0.413], ["O", "2c", 0.6777, 0.2395, 0.5912], ["O", "2c", 0.6781, 0.2641, 0.0836]], "relaxed_in": "r²SCAN", "starting_structure": "a calculated one from the Alexandria database"}, "values": {"r²SCAN_gap_without_the_coupling_eV": 5.75, "r²SCAN_gap_with_the_coupling_eV": 5.75, "valence_top_at": "near k = (0, 0.33, 0)", "conduction_bottom_at": "Γ", "valence_spin_splitting_meV": 2, "conduction_spin_splitting_meV": 0, "conduction_spin_splitting_coefficient_α_eV_Å": "under 0.05"}, "ground_state": {"method": "r²SCAN", "program": "dft", "energy_above_hull_meV_per_atom": 7, "magnetic_order": "none"}, "notes_on_the_results": {"notes": ["Without the coupling, neither edge is a threefold level that lies clear of the other bands, so no split-off energy is given.", "Spins at the valence edge: the band's two branches lie 1.5 meV apart. The edge lies 0.191 Å⁻¹ from the zone-boundary point k = (0, 0.5, 0), where time reversal makes them meet, and 30 meV higher than the band there. That is more than the splitting, so the edge has been moved by something else, and no linear coefficient describes it.", "Spins at the conduction edge: the band's two branches lie within 1 meV of each other. Near Γ they have no splitting that is linear in k, or one with a coefficient under 0.05 eV Å."]}, "run_times": {"this_property": ["r²SCAN+SOC single point with band energies (28 atoms, 32 k-points, with a search for the band edges over many further k-points): 2.4 min on 16 vCPUs (AMD EPYC)."]}}